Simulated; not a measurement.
{"formula": "ZnSO4·4H2O", "space_group": "P2_1/c", "property": "effective masses", "method": {"name": "r²SCAN+rVV10 without spin–orbit coupling or phonons, as the bare bands' conductivity masses, averaged over each edge's carriers at 300 K", "program": "The DFT code and BoltzTraP2 26.3.1"}, "notes": ["A carrier's mass is the harmonic mean over directions.", "The distance to the next band is the least at one k-point, among the states within 0.1 eV of the edge.", "A density-of-states mass gives the effective density of states at 300 K, and can lie under the conductivity mass where a band isn't parabolic.", "Coordinates of k are in the reciprocal axes of the conventional cell.", "The remaining notes are on the crystal's structure and ground state.", "In a crystal of molecules, the gap in r²SCAN+rVV10 was typically 35 to 45% narrower than by G₀W₀ in our tests."], "caution": "Some of these results are doubtful; see the notes after them.", "structure": {"cell": {"a": 5.807, "b": 13.381, "c": 9.78, "beta": 126.98}, "sites": [["Zn", "4e", 0.1508, 0.1032, 0.2215], ["H", "4e", 0.033, 0.7371, 0.7136], ["H", "4e", 0.1042, 0.087, 0.4757], ["H", "4e", 0.1328, 0.5176, 0.1742], ["H", "4e", 0.1391, 0.1928, 0.7222], ["H", "4e", 0.3382, 0.683, 0.0421], ["H", "4e", 0.359, 0.0838, 0.0448], ["H", "4e", 0.3622, 0.5957, 0.9427], ["H", "4e", 0.4869, 0.1804, 0.1589], ["S", "4e", 0.3718, 0.6094, 0.6759], ["O", "4e", 0.0191, 0.5783, 0.1484], ["O", "4e", 0.0285, 0.2493, 0.2149], ["O", "4e", 0.2369, 0.5519, 0.7413], ["O", "4e", 0.264, 0.5713, 0.5045], ["O", "4e", 0.3122, 0.1409, 0.0852], ["O", "4e", 0.3068, 0.716, 0.6712], ["O", "4e", 0.3095, 0.0942, 0.7066], ["O", "4e", 0.4323, 0.6196, 0.0565]], "relaxed_in": "r²SCAN+rVV10", "starting_structure": "a measured one from the Crystallography Open Database"}, "values": {"electron_mass_mₑ": 0.49, "electron_masses_by_direction_mₑ": {"at 17° from c": 0.48, "at 17° from the normal to the bc plane": 0.49, "along b": 0.5}, "electron_density_of_states_mass_mₑ": 0.49, "effective_density_of_conduction_states_at_300_K_per_cm3": 8.6e+18, "conduction_bottom_at": "Γ", "distance_to_the_next_conduction_band_eV": 0.78, "hole_mass_mₑ": 16, "hole_masses_by_direction_mₑ": {"at 4° from the normal to the ab plane": 10, "at 4° from a": 21, "along b": 24}, "hole_density_of_states_mass_mₑ": 13, "effective_density_of_valence_states_at_300_K_per_cm3": 1.2e+21, "valence_top_at": "near k = (0.2, 0, 0.05)", "distance_to_the_next_valence_band_eV": 0.0}, "ground_state": {"method": "r²SCAN+rVV10", "program": "dft", "energy_above_hull_meV_per_atom": 0, "magnetic_order": "none"}, "notes_on_the_results": {"on_the_method": {"known_error": "We have no test on crystals of molecules or on bands as narrow as its holes', whose masses depend strongly on the functional, and whose real carriers often hop as small polarons."}}, "run_times": {"this_property": ["r²SCAN+rVV10 single point with band energies, 7 runs (72 atoms, 16 k-points): from 12 s (bands at 1 k-point) to 3.2 min (bands at 320 k-points) on 16 vCPUs (Intel Xeon), summing to 9.9 min.", "BoltzTraP2, band interpolation and Boltzmann transport (72 atoms, 14 bands, 585 irreducible k-points): 21 s on 4 vCPUs (AMD EPYC).", "Together these used 2.7 vCPU-hours."]}}